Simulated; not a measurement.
{"formula": "Ba2CoPdO6", "space_group": "C2/m", "property": "magnetic moments under pressure", "method": {"name": "r²SCAN+U (U = 2.3 eV on Co), from cells of slightly less and more volume with the shape and atoms relaxed, at 0 K", "program": "dft", "known_error": "In our tests of r²SCAN on three strongly magnetic metals, the net moment's fall with pressure was within 12% of the measured one in two of them, but three times too small in YFe₂, and in 29 crystals whose d ln m/d ln V was 1 or more, another meta-GGA found no magnetic order in half, and typically differed by a factor of two in the rest."}, "notes": ["The remaining notes are on the crystal's structure and ground state.", "r²SCAN+U can choose the wrong magnetic order, or give one to a crystal that really has none.", "With a U, an order of the d orbitals can distort a crystal far more than it really does."], "caution": "Some of these results are doubtful; see the notes after them.", "values": {"log_moment_slope_with_log_volume": 0.25, "hydrostatic_bulk_modulus_GPa": 111}, "structure": {"cell": {"a": 9.797, "b": 5.773, "c": 10.165, "beta": 110.43}, "sites": [["Ba", "4i", 0.1218, 0, 0.3747], ["Ba", "4i", 0.2924, 0, 0.8715], ["Co", "2a", 0, 0, 0], ["Co", "2d", 0, 0.5, 0.5], ["Pd", "4i", 0.408, 0, 0.233], ["O", "4i", 0.1971, 0, 0.1127], ["O", "4i", 0.3943, 0, 0.6193], ["O", "8j", 0.0415, 0.2505, 0.8759], ["O", "8j", 0.1199, 0.2783, 0.6264]], "relaxed_in": "r²SCAN+U (U = 2.3 eV on Co)", "starting_structure": "a calculated one from the Alexandria database"}, "ground_state": {"method": "r²SCAN+U", "program": "dft", "energy_above_hull_meV_per_atom": 50, "magnetic_order": "ferrimagnetic", "kind_of_order_is_decided_in_this_method": false}, "notes_on_the_results": {"notes": ["With 2% less and more volume (steps of 0.02 in ln V), and the shape and atoms relaxed, in the same magnetic order, the pressure changes by +2.35 and −2.10 GPa, which is a bulk modulus of 111 GPa. Each 1% of volume changes a by 0.32%, b by 0.39% and c by 0.35%, and the angles too.", "The integral of the spin density's size, which is 0.32 μB per atom, changes by −0.50% when squeezed and by +0.51% when stretched, so d ln m/d ln V is 0.25. The net moment doesn't change.", "Its elastic constants didn't settle whether the structure is mechanically stable, and these results are for it with its symmetry kept.", "The remaining notes are on the crystal's structure and ground state.", "The crystal's relaxation began in space group R-3m with 20 atoms in the primitive cell, and didn't keep that symmetry.", "The magnetic order is undecided, since the lowest states are too close to rank with confidence.", "The crystal comes out as a metal with its U, which suits insulators: a U favours moments, and an order of charges or orbitals that would open a gap can be missed."]}, "run_times": {"this_property": ["r²SCAN+U relaxation in a fixed cell, 9 runs (20 atoms, 375 k-points, spin-polarised): from 1.7 min (4 steps) to 11 min (6 steps) on 16 vCPUs (AMD EPYC), summing to 29 min."]}}